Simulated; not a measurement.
{"formula": "KRuIO6", "space_group": "P312", "property": "Bader charges", "method": {"name": "r²SCAN, with Bader's analysis of the density", "program": "our DFT code", "known_error": "In our tests on over 100 crystals, our DFT code's and VASP's mean charges of an element differed by 0.01 e in the median, and by about 0.3 e at most, in perchlorates, where our DFT code's match a calculation with all the electrons."}, "notes": ["A Bader charge is not an oxidation state: in a salt it's usually smaller, and in an alloy it also counts how the atoms share the space.", "Our own script averages the atoms' charges, and gives any maximum of the density on a bond between two like atoms of a non-metal or metalloid to those atoms.", "The values leave out spin–orbit coupling.", "The remaining notes are on the crystal's structure and ground state.", "The magnetic orders were compared without spin–orbit coupling, which is strong on Ru, and can change which is lowest.", "r²SCAN can choose the wrong magnetic order, or give one to a crystal that really has none."], "caution": "The crystal's structure or ground state is in some doubt; see the notes after the results.", "values": {"mean_charges_e": {"K": 0.91, "Ru": 1.93, "I": 3.4, "O": -1.04}, "mean_basin_volumes_Å3": {"K": 20.8, "Ru": 11.0, "I": 9.3, "O": 15.7}}, "structure": {"cell": {"a": 5.208, "c": 5.953}, "sites": [["K", "1a", 0, 0, 0], ["Ru", "1d", "1/3", "2/3", 0.5], ["I", "1f", "2/3", "1/3", 0.5], ["O", "6l", 0.3895, 0.0092, 0.6831]], "relaxed_in": "r²SCAN", "starting_structure": "a calculated one from the Alexandria database"}, "ground_state": {"method": "r²SCAN", "program": "our DFT code", "energy_above_hull_meV_per_atom": 21, "magnetic_order": "ferromagnetic", "kind_of_order_is_decided_in_this_method": false}, "notes_on_the_results": {"notes": ["The basins leave out 3% of the cell, where the density is under 0.001 electrons per bohr³.", "The remaining notes are on the crystal's structure and ground state.", "The magnetic order is undecided, since the lowest states are too close to rank with confidence.", "Without a U, the gap in r²SCAN of a compound with moments on an open d shell can be several times too narrow."]}, "run_times": {"this_property": ["Our DFT code, r²SCAN single point with Bader charges (9 atoms, 392 k-points, spin-polarised): 68 s on 4 vCPUs (Intel Xeon)."]}}